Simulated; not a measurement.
{"formula": "CaRh2PdC", "space_group": "P4/mmm", "property": "orbital make-up of the electronic states", "method": {"name": "r²SCAN, with Löwdin's projections of the states", "program": "our DFT code", "known_error": "In our tests on 61 crystals, our DFT code and VASP agreed within 0.05 eV on a centre and 1 point on a share nine times in ten, but another choice of orbitals often changes a share by 10 to 60% of itself, and typically moves a centre by 0.1 eV, or by 0.3 for an early metal's d and 0.7 for a metal's p."}, "notes": ["Our DFT code projects the states on free atoms' orbitals, made orthogonal by Löwdin's method, and our own script averages over energy, so counts and shares are approximate.", "A shell's centre is the mean energy of the middle 80% of its filled states, over all its element's atoms, and its marks are the means around their 10% and 90% points. Its count includes its share of the bonds, so a formally empty shell has one too.", "Energies are from the Fermi level, and states are counted down to −12 eV, or −17 for C 2p. A shell may have gaps between its marks, so its centre is a mean and needn't be a level. Weight in a distant band can pull a mark far out, and the centre too.", "Densities of states are of both spins, and are converged to about 5%, except beside narrow peaks and in dips. Those at the Fermi level are averaged over about 0.1 eV, so beside a steep edge they take in its tail.", "The rest of the states lies in shells that aren't named, such as most elements' outer s, or in no orbital, as between the atoms. Most metals' empty p shells aren't projected on, so their neighbours' counts and shares take in part of that weight.", "The empty d shell of Ca is projected on for the shares, and not for the counts.", "The d shell of Ca is wide enough to take in part of the neighbours' states, so its weight at the Fermi level can be too high."], "structure": {"cell": {"a": 4.09, "c": 4.325}, "sites": [["Ca", "1a", 0, 0, 0], ["Rh", "2e", 0, 0.5, 0.5], ["Pd", "1c", 0.5, 0.5, 0], ["C", "1d", 0.5, 0.5, 0.5]], "relaxed_in": "r²SCAN", "starting_structure": "a calculated one from the Alexandria database"}, "values": {"filled_shells": {"Rh 4d": {"electrons_per_atom": 8.3, "centre_eV": -2.39, "lower_mark_eV": -5.0, "upper_mark_eV": -0.8}, "Pd 4d": {"electrons_per_atom": 9.2, "centre_eV": -3.24, "lower_mark_eV": -5.1, "upper_mark_eV": -1.4}, "C 2p": {"electrons_per_atom": 3.2, "centre_eV": -5.35, "lower_mark_eV": -7.0, "upper_mark_eV": -2.1}}, "states_at_the_fermi_level_per_eV_per_atom": 0.18, "mean_states_per_eV_per_atom_in_ranges_from_the_fermi_level": {"−1.5 to 0 eV": 0.86, "−0.3 to 0 eV": 0.17, "0 to 0.3 eV": 0.19, "0 to 1.5 eV": 0.38}, "shares_at_the_fermi_level_percent": {"Rh 4d": 31, "C 2p": 20, "Pd 4d": 19, "Ca 3d": 7, "the rest": 22}, "states_at_the_fermi_level_per_eV_per_atom_of_its_element": {"Ca 3d": 0.064, "Rh 4d": 0.14, "Pd 4d": 0.17, "C 2p": 0.18}}, "ground_state": {"method": "r²SCAN", "program": "our DFT code", "energy_above_hull_meV_per_atom": 50, "magnetic_order": "none"}, "notes_on_the_results": {"notes": ["Within 1.5 eV of the Fermi level the density of states, per eV and atom and averaged over about 0.1 eV, is highest (1.48) at −1.20 eV. It stays above half of that from −2.63 to −0.43 eV, which reaches beyond those 1.5 eV. Within 1.5 eV of the Fermi level it is lowest (0.17) at −0.15 eV."]}, "run_times": {"this_property": ["Our DFT code, r²SCAN single point with density of states, 2 runs (5 atoms, 648 k-points, 3,840-point k-mesh for the density of states): 24 to 25 s each on 4 vCPUs (AMD EPYC).", "Of these, the runs added for the analysis of the shells (methods run: r²SCAN) used 1.7 vCPU-minutes.", "Of these, the runs added for the analysis of the Fermi level (methods run: r²SCAN) used 96 vCPU-seconds.", "A calculation may also rest on runs that weren't added for it."]}}